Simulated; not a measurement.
{"formula": "Rb3PdF5", "space_group": "P4/mbm", "property": "infrared spectrum", "method": {"name": "r²SCAN, from the harmonic vibrations at Γ and the Born charges", "program": "dft", "known_error": "In our tests of r²SCAN on 200 measured infrared and Raman lines of 41 crystals, half of the frequencies were within 1.6% and nine in ten within 7%, soft ones worst, but no intensity was compared with a measurement."}, "notes": ["By symmetry, the optical modes are 3A1g + 2B1g + 3B2g + 4Eg, seen in Raman spectra alone; 5A2u + 10Eu, seen in infrared spectra alone; and 3A1u + 2A2g + 4B1u + B2u, seen in neither.", "Only a few kinds of bond are examined in naming a mode's motion, so it may also stretch others.", "The lines are at their harmonic, transverse frequencies, and a negative one is imaginary. Stability away from Γ wasn't calculated. Intensities are areas, averaged over directions and for a mole of the formula as it's written. A relative one has the largest as 100, and is null where symmetry forbids the line. Brackets give the direction of the field that is absorbed. Only the main shares of the kinetic energy are given.", "The remaining notes are on the crystal's structure and ground state.", "In our tests on compounds of Rh, Ir, Pd, Pt or Au with oxygen or a halogen, the gap in r²SCAN was typically 30 to 50% narrower than HSE06's, which may itself be too wide."], "caution": "Some of these results are doubtful; see the notes after them.", "values": {"infrared_active_lines": 15, "strongest_line_cm-1": null, "as_calculated_for_the_unstable_structure": {"strongest_line_cm-1": 533, "its_intensity_km_per_mol": 337, "total_intensity_km_per_mol": 1241, "highest_polar_longitudinal_frequency_cm-1": 572, "lines": [{"frequency_cm-1": -60, "symmetry": "A2u (∥ c)", "relative_intensity": 22, "raman_active": false, "kinetic_energy": "F 51%, Rb 47%"}, {"frequency_cm-1": -59, "symmetry": "A1u", "relative_intensity": null, "raman_active": false, "kinetic_energy": "F 50%, Rb 50%"}, {"frequency_cm-1": 53, "symmetry": "Eu (⊥ c)", "relative_intensity": 8, "raman_active": false, "kinetic_energy": "Rb 83%"}, {"frequency_cm-1": 56, "symmetry": "Eu (⊥ c)", "relative_intensity": 5, "raman_active": false, "kinetic_energy": "Rb 95%"}, {"frequency_cm-1": 67, "symmetry": "Eg", "relative_intensity": null, "raman_active": true, "kinetic_energy": "F 67%, Rb 33%", "motion": "turns PdF₄ groups"}, {"frequency_cm-1": 70, "symmetry": "A1u", "relative_intensity": null, "raman_active": false, "kinetic_energy": "F 51%, Rb 49%"}, {"frequency_cm-1": 73, "symmetry": "B1g", "relative_intensity": null, "raman_active": true, "kinetic_energy": "Rb 58%, F 42%"}, {"frequency_cm-1": 76, "symmetry": "Eu (⊥ c)", "relative_intensity": 1, "raman_active": false, "kinetic_energy": "Pd 50%, F 27%, Rb 23%", "motion": "shifts PdF₄ groups"}, {"frequency_cm-1": 81, "symmetry": "B1u", "relative_intensity": null, "raman_active": false, "kinetic_energy": "Rb 62%, Pd 21%, F 17%"}, {"frequency_cm-1": 84, "symmetry": "Eg", "relative_intensity": null, "raman_active": true, "kinetic_energy": "F 97%", "motion": "turns PdF₄ groups"}, {"frequency_cm-1": 85, "symmetry": "A2u (∥ c)", "relative_intensity": 0, "raman_active": false, "kinetic_energy": "F 52%, Rb 31%, Pd 17%"}, {"frequency_cm-1": 87, "symmetry": "Eu (⊥ c)", "relative_intensity": 4, "raman_active": false, "kinetic_energy": "Rb 54%, Pd 26%, F 20%"}, {"frequency_cm-1": 88, "symmetry": "B1u", "relative_intensity": null, "raman_active": false, "kinetic_energy": "Pd 39%, Rb 37%, F 23%", "motion": "shifts PdF₄ groups"}, {"frequency_cm-1": 93, "symmetry": "B1g", "relative_intensity": null, "raman_active": true, "kinetic_energy": "F 58%, Rb 42%", "motion": "turns PdF₄ groups"}, {"frequency_cm-1": 98, "symmetry": "Eg", "relative_intensity": null, "raman_active": true, "kinetic_energy": "Rb 64%, F 36%"}, {"frequency_cm-1": 101, "symmetry": "A1g", "relative_intensity": null, "raman_active": true, "kinetic_energy": "Rb 99%"}, {"frequency_cm-1": 107, "symmetry": "A2g", "relative_intensity": null, "raman_active": false, "kinetic_energy": "F 69%, Rb 31%", "motion": "turns PdF₄ groups"}, {"frequency_cm-1": 110, "symmetry": "Eu (⊥ c)", "relative_intensity": 21, "raman_active": false, "kinetic_energy": "Rb 75%"}, {"frequency_cm-1": 127, "symmetry": "A2u (∥ c)", "relative_intensity": 23, "raman_active": false, "kinetic_energy": "Rb 65%, Pd 19%, F 16%"}, {"frequency_cm-1": 128, "symmetry": "B2g", "relative_intensity": null, "raman_active": true, "kinetic_energy": "Rb 100%"}, {"frequency_cm-1": 128, "symmetry": "A2g", "relative_intensity": null, "raman_active": false, "kinetic_energy": "Rb 69%, F 31%"}, {"frequency_cm-1": 175, "symmetry": "B2u", "relative_intensity": null, "raman_active": false, "kinetic_energy": "F 100%", "motion": "bends PdF₄ groups"}, {"frequency_cm-1": 185, "symmetry": "A1u", "relative_intensity": null, "raman_active": false, "kinetic_energy": "F 99%", "motion": "bends PdF₄ groups"}, {"frequency_cm-1": 200, "symmetry": "Eu (⊥ c)", "relative_intensity": 65, "raman_active": false, "kinetic_energy": "F 87%"}, {"frequency_cm-1": 209, "symmetry": "Eu (⊥ c)", "relative_intensity": 12, "raman_active": false, "kinetic_energy": "F 79%, Pd 20%"}, {"frequency_cm-1": 227, "symmetry": "B2g", "relative_intensity": null, "raman_active": true, "kinetic_energy": "F 100%", "motion": "bends PdF₄ groups"}, {"frequency_cm-1": 229, "symmetry": "A1g", "relative_intensity": null, "raman_active": true, "kinetic_energy": "F 99%", "motion": "bends PdF₄ groups"}, {"frequency_cm-1": 234, "symmetry": "B1u", "relative_intensity": null, "raman_active": false, "kinetic_energy": "F 86%", "motion": "bends PdF₄ groups"}, {"frequency_cm-1": 234, "symmetry": "A2u (∥ c)", "relative_intensity": 4, "raman_active": false, "kinetic_energy": "F 87%", "motion": "bends PdF₄ groups"}, {"frequency_cm-1": 238, "symmetry": "Eu (⊥ c)", "relative_intensity": 0, "raman_active": false, "kinetic_energy": "F 86%"}, {"frequency_cm-1": 255, "symmetry": "Eu (⊥ c)", "relative_intensity": 4, "raman_active": false, "kinetic_energy": "F 86%", "motion": "bends PdF₄ groups"}, {"frequency_cm-1": 479, "symmetry": "Eg", "relative_intensity": null, "raman_active": true, "kinetic_energy": "F 100%", "motion": "stretches Pd–F antisymmetrically"}, {"frequency_cm-1": 527, "symmetry": "A1g", "relative_intensity": null, "raman_active": true, "kinetic_energy": "F 100%", "motion": "stretches Pd–F symmetrically"}, {"frequency_cm-1": 529, "symmetry": "B2g", "relative_intensity": null, "raman_active": true, "kinetic_energy": "F 100%", "motion": "stretches Pd–F symmetrically"}, {"frequency_cm-1": 531, "symmetry": "B1u", "relative_intensity": null, "raman_active": false, "kinetic_energy": "F 73%, Pd 27%", "motion": "stretches Pd–F antisymmetrically"}, {"frequency_cm-1": 533, "symmetry": "A2u (∥ c)", "relative_intensity": 100, "raman_active": false, "kinetic_energy": "F 73%, Pd 27%", "motion": "stretches Pd–F antisymmetrically"}, {"frequency_cm-1": 541, "symmetry": "Eu (⊥ c)", "relative_intensity": 98, "raman_active": false, "kinetic_energy": "F 73%, Pd 27%", "motion": "stretches Pd–F antisymmetrically"}]}}, "structure": {"cell": {"a": 7.404, "c": 6.423}, "sites": [["Rb", "2a", 0, 0, 0], ["Rb", "4h", 0.1724, 0.6724, 0.5], ["Pd", "2d", 0, 0.5, 0], ["F", "2b", 0, 0, 0.5], ["F", "8k", 0.3652, 0.8652, 0.2119]], "relaxed_in": "r²SCAN", "starting_structure": "a calculated one from the Materials Project"}, "ground_state": {"method": "r²SCAN", "program": "dft", "energy_above_hull_meV_per_atom": 8, "magnetic_order": "none"}, "notes_on_the_results": {"notes": ["The second strongest line, at 541 cm⁻¹, is 98% as strong as the strongest, so a small error could make them change places. No line or strength counts as a value, since the structure is unstable.", "The Born charges, as means over directions and each element's atoms, are 1.25 for Rb, 1.46 for Pd and −1.04 for F. A line's dipole needn't follow from the mean Born charges, since their principal values run from 0.07 to 2.15 for Pd and from −1.69 to −0.63 for F.", "An imaginary frequency means that in r²SCAN the crystal would distort along that vibration. Moving the atoms along the vibration at 60i cm⁻¹ would lower the space group to P4bm."]}, "run_times": {"this_property": ["r²SCAN DFPT Γ-point phonons, permittivity and Born charges with their ground state (18 atoms, 48 k-points, further k-points of its own for the field's response): 30 s on 16 vCPUs (AMD EPYC)."]}}